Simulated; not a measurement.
{"formula": "MgFe2O4", "space_group": "Fd-3m", "property": "altermagnetism and spin splitting", "method": {"name": "r²SCAN+U (U = 2.5 eV on Fe)", "program": "dft", "known_error": "Its classing of a given order agreed with a second analysis for all 137 antiferromagnets in our tests, so it is as sure as the calculated order and structure."}, "notes": ["These values belong to the calculated collinear order, which may well not be the real one, and another order would have others.", "The remaining notes are on the crystal's structure and ground state.", "A real form can lie above another if it is made at high pressure or temperature. DFT can also misrank two forms, as r²SCAN puts rutile above anatase, and hcp Co above bcc.", "In our tests on oxides, the gap in r²SCAN with a U missed measured ones by 0.5 eV on average, and was about as often too wide as too narrow.", "r²SCAN+U can choose the wrong magnetic order, or give one to a crystal that really has none."], "values": {"is_altermagnet": false, "largest_spin_moment_within_a_sphere_μB": 4.03, "best_other_order_less_best_altermagnet_meV_per_magnetic_atom": -15}, "measured": ["Measured: ordered moment 3.89 μB (spinel, for Fe, Fe3+ on tetrahedral A site, 14 mol% Mg on A sites, neutron diffraction).", "Measured: ordered moment 2.48 μB (spinel, for Fe, Fe3+ on octahedral B site, 14 mol% Mg on A sites, neutron diffraction)."], "structure": {"origin_choice": 2, "cell": {"a": 8.468}, "sites": [["Mg", "8a", 0.125, 0.125, 0.125], ["Fe", "16d", 0.5, 0.5, 0.5], ["O", "32e", 0.26, 0.26, 0.26]], "relaxed_in": "r²SCAN+U (U = 2.5 eV on Fe)", "starting_structure": "a calculated one from the Materials Project"}, "ground_state": {"method": "r²SCAN+U", "program": "dft", "energy_above_hull_meV_per_atom": 44, "magnetic_order": "antiferromagnetic"}, "notes_on_the_results": {"notes": ["In the calculated order, spins are opposed in 1/3 of the Fe–Fe pairs at 2.99 Å. The real crystal's pattern can be another.", "It isn't an altermagnet, since a translation takes one spin's atoms to the other's, which makes the two spins' bands the same at every k-point. Of the orders that were searched, the best altermagnet lies 15 meV per Fe higher. That compares the best order of each sort on the structure and k-points of the search's rougher runs, and so leaves out what each gains by relaxing.", "The remaining notes are on the crystal's structure and ground state.", "The crystal lies 44 meV per atom above another structure of this formula, one from the Materials Project in space group P4_122."]}}